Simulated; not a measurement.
{"formula": "RuSiON5H12F7", "space_group": "Pc", "property": "Mössbauer parameters", "of": {"nucleus": "99Ru"}, "method": {"name": "r²SCAN+rVV10", "program": "dft", "known_error": "In our tests its isomer shifts missed 11 measured ones by 0.06 mm/s on average, of a range of 1.9."}, "notes": ["The parameters are for atoms at rest. Velocities are for the γ ray of 89.4 keV. The coupling is eQVzz, for the excited level's tabulated quadrupole moment Q of +231 mb (Stone, IAEA, INDC(NDS)-0833, 2021).", "The isomer shift is against Ru metal, from the density at the nucleus by a straight line that is fitted to the measured shifts of 11 sites. Four of those are complex ions, which we calculated in salts of our own choice. We haven't compared this nucleus's calculated couplings with measured ones.", "The remaining notes are on the crystal's structure and ground state.", "In a crystal of molecules, the gap in r²SCAN+rVV10 was typically 35 to 45% narrower than by G₀W₀ in our tests."], "structure": {"cell": {"a": 6.684, "b": 7.373, "c": 10.264, "beta": 111.35}, "sites": [["Ru", "2a", 0.0013, 0.1696, -0.0022], ["Si", "2a", 0.4761, 0.3389, 0.4868], ["O", "2a", 0.156, 0.2309, 0.7758], ["N", "2a", 0.022, 0.4371, 0.071], ["N", "2a", 0.0866, 0.2119, 0.8619], ["N", "2a", 0.3212, 0.1294, 0.1361], ["N", "2a", 0.6716, 0.2034, 0.8859], ["N", "2a", 0.9586, 0.1087, 0.4516], ["H", "2a", 0.0358, 0.4295, 0.1732], ["H", "2a", 0.0986, 0.1789, 0.4964], ["H", "2a", 0.1536, 0.5061, 0.0699], ["H", "2a", 0.3227, 0.1123, 0.2352], ["H", "2a", 0.3883, 0.0185, 0.1088], ["H", "2a", 0.4155, 0.2393, 0.1384], ["H", "2a", 0.5927, 0.087, 0.8918], ["H", "2a", 0.6102, 0.3038, 0.9291], ["H", "2a", 0.6364, 0.2362, 0.7834], ["H", "2a", 0.8517, 0.1579, 0.493], ["H", "2a", 0.8893, 0.5123, 0.0178], ["H", "2a", 0.9049, 0.1359, 0.3469], ["F", "2a", 0.2314, 0.3829, 0.3663], ["F", "2a", 0.3581, 0.2868, 0.6037], ["F", "2a", 0.4467, 0.1141, 0.4357], ["F", "2a", 0.5006, 0.4419, 0.0403], ["F", "2a", 0.5978, 0.385, 0.3736], ["F", "2a", 0.7169, 0.2874, 0.6112], ["F", "2a", 0.9157, 0.1123, 0.1542]], "relaxed_in": "r²SCAN+rVV10", "starting_structure": "a measured one from the Crystallography Open Database"}, "values": {"sites": {"Ru": {"isomer_shift_mm_per_s": -0.12, "quadrupole_coupling_mm_per_s": 0.87, "Vzz_1e21_V_per_m2": 11.2, "asymmetry": 0.09, "Vzz_axis": "towards a neighbouring N"}}}, "ground_state": {"method": "r²SCAN+rVV10", "program": "dft", "energy_above_hull_meV_per_atom": 44, "magnetic_order": "none"}, "notes_on_the_results": {"notes": ["By Löwdin's projections, Ru's d orbitals hold 6.50 electrons, and dxy + dx²−y² − (dxz + dyz)/2 − dz² is +0.61, with z along the axis of Vzz. These counts move charge from anions to cations, so they compare only between sites with like neighbours, and to about 0.03 electron. A positive imbalance makes Vzz more positive, but uneven p orbitals, which aren't counted, often outweigh it."]}, "run_times": {"this_property": ["r²SCAN+rVV10 single point with electric field gradients (54 atoms, 90 k-points): 41 s on 16 vCPUs (Intel Xeon).", "r²SCAN+rVV10 single point (54 atoms, 90 k-points): 45 s on 16 vCPUs (AMD EPYC).", "Together these used 23 vCPU-minutes."]}}